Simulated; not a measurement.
{"formula": "Al2TiO5", "space_group": "Cmc2_1", "property": "electric field gradients and quadrupole couplings", "method": {"name": "r²SCAN", "program": "dft", "known_error": "In our tests on 74 crystals, 83 quadrupole couplings of various elements lay typically 10% from the measured ones, and within 25% four times in five, though small ones can be far off."}, "notes": ["The gradients are for atoms at rest. Vzz is the tensor's principal value of largest size. A coupling is the size of eQVzz/h, for the isotope's tabulated quadrupole moment Q (Stone, IAEA, INDC(NDS)-0833, 2021). A site's number counts its element's sites in the structure's order.", "The remaining notes are on the crystal's structure and ground state.", "In a wide-gap oxide of Ti, V, Nb, Ta, Mo or W, the gap in r²SCAN is typically 0 to 15% below the measured edge of absorption, by our tests."], "caution": "Some of these results are doubtful; see the notes after them.", "structure": {"cell": {"a": 3.624, "b": 9.445, "c": 9.525}, "sites": [["Al", "4a", 0, 0.1422, 0], ["Al", "4a", 0, 0.1901, 0.3234], ["Ti", "4a", 0, 0.1263, 0.6311], ["O", "4a", 0, 0.0438, 0.449], ["O", "4a", 0, 0.0595, 0.1808], ["O", "4a", 0, 0.2465, 0.8238], ["O", "4a", 0, 0.307, 0.4955], ["O", "4a", 0, 0.3181, 0.1502]], "relaxed_in": "r²SCAN", "starting_structure": "a calculated one from the Alexandria database"}, "values": {"sites": {"Al1": {"Vzz_1e21_V_per_m2": 1.42, "asymmetry": 0.49, "Vzz_axis": "at 28° to its shortest bond (to O)", "isotope": "27Al", "quadrupole_coupling_size_MHz": 5.03, "highest_NQR_line_MHz": 1.45}, "Al2": {"Vzz_1e21_V_per_m2": -0.5, "asymmetry": 0.74, "Vzz_axis": "towards a neighbouring O", "isotope": "27Al", "quadrupole_coupling_size_MHz": 1.76, "highest_NQR_line_MHz": 0.486}, "Ti": {"Vzz_1e21_V_per_m2": 4.22, "asymmetry": 0.33, "isotope": "49Ti", "quadrupole_coupling_size_MHz": 25.2, "highest_NQR_line_MHz": 5.34}, "O1": {"Vzz_1e21_V_per_m2": 1.38, "asymmetry": 0.88, "isotope": "17O", "quadrupole_coupling_size_MHz": 0.852, "highest_NQR_line_MHz": 0.23}, "O2": {"Vzz_1e21_V_per_m2": 2.32, "asymmetry": 0.33, "isotope": "17O", "quadrupole_coupling_size_MHz": 1.43, "highest_NQR_line_MHz": 0.421}, "O3": {"Vzz_1e21_V_per_m2": -0.82, "asymmetry": 0.03, "isotope": "17O", "quadrupole_coupling_size_MHz": 0.51, "highest_NQR_line_MHz": 0.153}, "O4": {"Vzz_1e21_V_per_m2": 2.01, "asymmetry": 0.88, "isotope": "17O", "quadrupole_coupling_size_MHz": 1.25, "highest_NQR_line_MHz": 0.336}, "O5": {"Vzz_1e21_V_per_m2": -2.82, "asymmetry": 0.43, "isotope": "17O", "quadrupole_coupling_size_MHz": 1.75, "highest_NQR_line_MHz": 0.507}}}, "ground_state": {"method": "r²SCAN", "program": "dft", "energy_above_hull_meV_per_atom": 34, "magnetic_order": "none"}, "notes_on_the_results": {"notes": ["By Löwdin's projections, Al1's p orbital along the axis of Vzz holds 0.40 electrons, and the two across it 0.42 each on average; Al2's p orbital along the axis of Vzz holds 0.41 electrons, and the two across it 0.41 each on average. These counts move charge from anions to cations, so they compare only between sites with like neighbours, and to about 0.03 electron. In our tests an imbalance of under 0.2 electron followed the gradient poorly.", "Where the asymmetry is near 1, Vzz's sign and axis say little.", "The remaining notes are on the crystal's structure and ground state.", "Another structure of this formula, one from the Materials Project in space group Cmcm, lies 12 meV per atom below the crystal."]}, "run_times": {"this_property": ["r²SCAN single point with electric field gradients (16 atoms, 240 k-points): 16 s on 4 vCPUs (AMD EPYC).", "r²SCAN single point (16 atoms, 240 k-points): 22 s on 4 vCPUs (AMD EPYC).", "Together these used 2.5 vCPU-minutes."]}}